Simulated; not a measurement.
{"formula": "Mn2Nb2O7", "space_group": "C2/m", "property": "surface energy and band edges", "of": {"face": "(0 1 0)", "termination": "Mn, with 2 O at 0.15 Å beneath it as cut"}, "method": {"name": "r²SCAN+U (U = 1.7 eV on Mn) on a slab, with HSE06 for the band edges that are marked so", "program": "dft", "known_error": "Magnets with a gap are untested, and on ten faces of other crystals ionisation energies were on average 0.8 eV too low in r²SCAN and 0.4 eV off in HSE06, and up to 1.7 and 1.1 too low. No slab in those tests had a U."}, "notes": ["The slab was started in the crystal's magnetic order, and no other was tried at the face.", "The moments are sizes, for each element's outermost atoms, however deep those lie. Each is within a sphere whose radius is about 0.4 of its atom's shortest bond, so a change in that bond at the face changes the value by that alone.", "The cut breaks 11.4 Mn–O (2.09 Å) bonds per nm², for the two new faces together.", "With a U, the d or f electrons at a face may have several states, and no other was sought.", "The slab is bare and stoichiometric. A learned potential (PET-OMat) chose its cut and starting positions, from which r²SCAN+U relaxed it, with its middle held. A reconstruction may have been missed.", "The remaining notes are on the crystal's structure and ground state.", "In our tests on oxides of divalent Mn or Ni, the gap in r²SCAN with a U was mostly too narrow, by up to 1.8 eV.", "r²SCAN+U can choose the wrong magnetic order, or give one to a crystal that really has none."], "values": {"surface_energy_J_per_m2": 0.68, "ionisation_energy_eV": 6.02, "electron_affinity_eV": 3.38, "ionisation_energy_hse06_eV": 6.6, "electron_affinity_hse06_eV": 3.03, "gap_at_face_eV": 2.64, "tensile_surface_stress_averaged_over_directions_N_per_m": 0.8, "outer_atoms_move_out_from_slab_middle_A": {"Mn": -0.23}, "moment_within_spheres_of_topmost_atoms_μB": {"Mn": 3.98}, "their_moment_within_spheres_in_the_crystal_μB": {"Mn": 4.17}}, "structure": {"cell": {"a": 6.684, "b": 8.946, "c": 5.345, "beta": 101.48}, "sites": [["Mn", "4g", 0, 0.3112, 0], ["Nb", "4i", 0.2536, 0, 0.3937], ["O", "2c", 0, 0, 0.5], ["O", "4i", 0.4368, 0, 0.7204], ["O", "8j", 0.2272, 0.1722, 0.2035]], "relaxed_in": "r²SCAN+U (U = 1.7 eV on Mn)", "starting_structure": "a calculated one from the Alexandria database", "slab": {"atoms": 110, "thickness_A": 22.4, "surface_cell": {"a": 6.68, "b": 10.69, "gamma": 78.5}}}, "ground_state": {"method": "r²SCAN+U", "program": "dft", "energy_above_hull_meV_per_atom": 46, "magnetic_order": "antiferromagnetic"}, "run_times": {"this_property": ["The learned potential PET-OMat, first guess at the structure, which DFT may not use (22 atoms): 9 s on 4 vCPUs (AMD EPYC).", "The learned potential PET-OMat, screening and relaxations of candidate slabs, 4 runs: from 2.7 min (at most 96 atoms, 1 face) to 11 min (at most 96 atoms, 10 faces) on 16 vCPUs, summing to 22 min.", "r²SCAN+U relaxation in a fixed cell, 5 runs (6 k-points, spin-polarised, cell with vacuum): from 32 s (66 atoms, 5 steps) to 2.7 min (110 atoms, 8 steps) on 16 vCPUs (AMD EPYC), summing to 7.1 min.", "r²SCAN+U single point, 9 runs (spin-polarised): from 10 s (22 atoms, 40 k-points) to 91 s (110 atoms, 6 k-points, cell with vacuum) on 16 vCPUs, summing to 5.6 min.", "r²SCAN+U single point (22 atoms, 36 k-points, spin-polarised): 18 s on 4 vCPUs (Intel Xeon).", "r²SCAN+U single point with band energies, 2 runs (110 atoms, 6 k-points, bands at 17 k-points, spin-polarised, cell with vacuum): 2.1 to 4.0 min each on 16 vCPUs (AMD EPYC).", "r²SCAN+U single point with band energies (22 atoms, 30 k-points, bands at 1 k-point, spin-polarised): 19 s on 4 vCPUs (Intel Xeon).", "HSE06 single point with band energies (22 atoms, 30 k-points, bands at 5 k-points, spin-polarised): 69 s on 16 vCPUs (AMD EPYC).", "HSE06 single point, 2 runs (66 atoms, spin-polarised, cell with vacuum): 1.9 min (2 k-points) and 2.6 min (4 k-points) on 16 vCPUs (AMD EPYC).", "Together these used 13 vCPU-hours.", "These runs were for 3 cuts of its faces together."]}}